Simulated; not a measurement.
{"formula": "TiVCu4In2", "space_group": "P4/mmm", "property": "Bader charges", "method": {"name": "r²SCAN, with Bader's analysis of the density", "program": "our DFT code", "known_error": "In our tests on over 100 crystals, our DFT code's and VASP's mean charges of an element differed by 0.01 e in the median, and by about 0.3 e at most, in perchlorates, where our DFT code's match a calculation with all the electrons."}, "notes": ["Sites are numbered by element in the order of the structure's list, and are given only where an element's atoms differ by 0.05 e or more.", "A Bader charge is not an oxidation state: in a salt it's usually smaller, and in an alloy it also counts how the atoms share the space.", "Our own script averages the atoms' charges, and gives any maximum of the density on a bond between two like atoms of a non-metal or metalloid to those atoms.", "Electrons between the atoms, as in an electride, count as an atom's unless the density has a maximum there.", "The remaining notes are on the crystal's structure and ground state.", "r²SCAN can give a metal moments that are too large, or that the real one lacks, and can choose the wrong order."], "caution": "The crystal's structure or ground state is in some doubt; see the notes after the results.", "values": {"mean_charges_e": {"Ti": 1.31, "V": 0.91, "Cu": -0.57, "In": 0.03}, "charges_of_unlike_sites_e": {"In1": -0.01, "In2": 0.07}, "mean_basin_volumes_Å3": {"Ti": 10.8, "V": 12.2, "Cu": 15.0, "In": 17.9}}, "structure": {"cell": {"a": 4.393, "c": 6.159}, "sites": [["Ti", "1a", 0, 0, 0], ["V", "1d", 0.5, 0.5, 0.5], ["Cu", "4i", 0, 0.5, 0.2445], ["In", "1b", 0, 0, 0.5], ["In", "1c", 0.5, 0.5, 0]], "relaxed_in": "r²SCAN", "starting_structure": "a calculated one from the Open Quantum Materials Database"}, "ground_state": {"method": "r²SCAN", "program": "our DFT code", "energy_above_hull_meV_per_atom": 55, "magnetic_order": "antiferromagnetic"}, "notes_on_the_results": {"notes": ["The remaining notes are on the crystal's structure and ground state.", "In its magnetic order, a distortion strains the crystal by up to 0.2%, which is averaged out in the structure that is given."]}, "run_times": {"this_property": ["Our DFT code, r²SCAN single point with Bader charges (16 atoms, 384 k-points, spin-polarised): 36 s on 16 vCPUs (AMD EPYC)."]}}